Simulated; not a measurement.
{"formula": "C22H18CuN2O18Yb2", "space_group": "P-1", "property": "orbital make-up of the electronic states", "method": {"name": "r²SCAN+rVV10, with Löwdin's projections of the states", "program": "our DFT code", "known_error": "In our tests on 61 crystals, our DFT code and VASP agreed within 0.05 eV on a centre and 1 point on a share nine times in ten, but another choice of orbitals often changes a share by 10 to 60% of itself, and typically moves a centre by 0.1 eV, or by 0.3 for an early metal's d and 0.7 for a metal's p."}, "notes": ["Our DFT code projects the states on free atoms' orbitals, made orthogonal by Löwdin's method, and our own script averages over energy, so counts and shares are approximate.", "A shell's centre is the mean energy of the middle 80% of its filled states, over all its element's atoms, and its marks are the means around their 10% and 90% points. Its count includes its share of the bonds, so a formally empty shell has one too.", "What a shell has below the lowest energy that is counted, as in the 2s bands of N, O and F, is left out, so its count can be short.", "Energies are from the valence-band top, and states are counted down to −12 eV. A shell may have gaps between its marks, so its centre is a mean and needn't be a level. Weight in a distant band can pull a mark far out, and the centre too.", "The shares of the highest filled and the lowest empty state are means over any states that are degenerate with them. Those within 0.3 eV can differ, since a flatter band nearby can outweigh that state.", "The rest of the states lies in shells that aren't named, such as most elements' outer s, or in no orbital, as between the atoms. Most metals' empty p shells aren't projected on, so their neighbours' counts and shares take in part of that weight.", "The d shell of Yb is wide enough to take in part of the neighbours' states, so its weight in the filled states can be too high.", "These states are calculated without spin–orbit coupling, which would split Yb 4f.", "The remaining notes are on the crystal's structure and ground state.", "r²SCAN binds trivalent Yb too weakly, by about 0.6 eV for each Yb atom beyond its usual error, and divalent YbCl₂ by 0.4, in our tests against measurement. It also puts Yb's filled 4f levels too high, which narrows the gap of a compound of divalent Yb or closes it. r²SCAN binds monovalent Cu in oxides too weakly against divalent Cu and the metal, by about 0.1 eV for each Cu atom in our test against measurement. So it makes Cu₂O unstable against CuO and Cu, though the real one is stable.", "Beside the open 4f shell of trivalent Ce, Eu or Yb, the gap in r²SCAN+rVV10 usually opens at the 4f levels, and was 4 to 8 times too narrow in our tests on five oxides.", "r²SCAN+rVV10 can choose the wrong magnetic order, or give one to a crystal that really has none."], "caution": "The crystal's structure or ground state is in some doubt; see the notes after the results.", "structure": {"cell": {"a": 6.455, "b": 7.861, "c": 12.916, "alpha": 102.68, "beta": 91.3, "gamma": 101.46}, "sites": [["N", "2i", 0.2137, 0.8899, 0.0498], ["H", "2i", 0.0037, 0.9465, 0.3666], ["H", "2i", 0.0767, 0.6302, 0.9799], ["H", "2i", 0.1023, 0.2244, 0.2963], ["H", "2i", 0.146, 0.8279, 0.2723], ["H", "2i", 0.1523, 0.3027, 0.4207], ["H", "2i", 0.2153, 0.8893, 0.5162], ["H", "2i", 0.3793, 0.9942, 0.4295], ["H", "2i", 0.3597, 0.5101, 0.0601], ["H", "2i", 0.3326, 0.2753, 0.8348], ["Yb", "2i", 0.4302, 0.5748, 0.6497], ["Cu", "1a", 0, 0, 0], ["C", "2i", 0.0875, 0.8362, 0.3513], ["C", "2i", 0.0731, 0.3313, 0.6496], ["C", "2i", 0.209, 0.7159, 0.0312], ["C", "2i", 0.2694, 0.8722, 0.436], ["C", "2i", 0.2739, 0.9205, 0.7757], ["C", "2i", 0.3522, 0.1974, 0.1179], ["C", "2i", 0.369, 0.6521, 0.0737], ["C", "2i", 0.3726, 0.0087, 0.1114], ["C", "2i", 0.3873, 0.7226, 0.4155], ["C", "2i", 0.4591, 0.045, 0.8447], ["C", "2i", 0.4618, 0.2277, 0.8663], ["O", "2i", 0.0932, 0.926, 0.8058], ["O", "2i", 0.1301, 0.3694, 0.5619], ["O", "2i", 0.1587, 0.4308, 0.7363], ["O", "2i", 0.2028, 0.2188, 0.0598], ["O", "2i", 0.2152, 0.2882, 0.3518], ["O", "2i", 0.3125, 0.8271, 0.6877], ["O", "2i", 0.4422, 0.6686, 0.3234], ["O", "2i", 0.43, 0.6464, 0.4885], ["O", "2i", 0.481, 0.3243, 0.1752]], "relaxed_in": "r²SCAN+rVV10", "starting_structure": "a measured one from the Crystallography Open Database"}, "values": {"filled_shells": {"N 2p": {"electrons_per_atom": 3.4, "centre_eV": -5.21, "lower_mark_eV": -9.0, "upper_mark_eV": -2.0}, "H 1s": {"electrons_per_atom": 0.6, "centre_eV": -5.8, "lower_mark_eV": -9.1, "upper_mark_eV": -3.1}, "Yb 5d": {"electrons_per_atom": 1.1, "centre_eV": -4.82, "lower_mark_eV": -8.2, "upper_mark_eV": -1.7}, "Yb 4f": {"electrons_per_atom": 13.1, "centre_eV": -1.87, "lower_mark_eV": -2.9, "upper_mark_eV": -0.9}, "Cu 3d": {"electrons_per_atom": 9.2, "centre_eV": -2.2, "lower_mark_eV": -4.7, "upper_mark_eV": -0.7}, "C 2p": {"electrons_per_atom": 2.3, "centre_eV": -5.51, "lower_mark_eV": -9.1, "upper_mark_eV": -2.0}, "O 2p": {"electrons_per_atom": 4.7, "centre_eV": -3.85, "lower_mark_eV": -7.8, "upper_mark_eV": -1.4}}, "shares_within_0.3_eV_of_the_valence_band_top_percent": {"Cu 3d": 32, "O 2p": 30, "N 2p": 17, "Yb 4f": 6, "C 2p": 4, "H 1s": 1, "the rest": 8}, "shares_within_0.3_eV_of_the_conduction_band_bottom_percent": {"Yb 4f": 90, "O 2p": 7, "Cu 3d": 1, "the rest": 1}, "shares_of_the_highest_filled_state_percent": {"Cu 3d": 31, "O 2p": 29, "N 2p": 18, "Yb 4f": 8, "C 2p": 5, "H 1s": 1, "the rest": 8}, "shares_of_the_lowest_empty_state_percent": {"Yb 4f": 93, "O 2p": 6, "the rest": 1}, "other_spins_edge_below_the_valence_band_top_eV": 0.34, "other_spins_edge_above_the_conduction_band_bottom_eV": 1.58, "top_and_bottom_have_opposite_spins": false}, "ground_state": {"method": "r²SCAN+rVV10", "program": "our DFT code", "energy_above_hull_meV_per_atom": 155, "magnetic_order": "ferrimagnetic", "kind_of_order_is_decided_in_this_method": false}, "notes_on_the_results": {"notes": ["The remaining notes are on the crystal's structure and ground state.", "The magnetic order is undecided, since the lowest states are too close to rank with confidence.", "The ground state's band edges weren't searched for again with spin–orbit coupling, so its gap with that may be too wide."]}, "run_times": {"this_property": ["Our DFT code, r²SCAN+rVV10 single point with density of states (63 atoms, 60 k-points, 360-point k-mesh for the density of states, spin-polarised): 10 min on 16 vCPUs (AMD EPYC)."]}}